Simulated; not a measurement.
{"formula": "BaPdF4", "space_group": "I4/mcm", "property": "relaxed structure and formation energy", "method": {"name": "r²SCAN", "program": "dft", "known_error": "On oxides and halides in our tests, it missed measured formation enthalpies by 0.07 eV per atom and volumes by 1% on average. Its competing phases and elements may have used any of our builds. Put on one zero, their energies agreed within 0.13 meV per atom in nine of ten, but about one magnetic run in fifty ended in another state."}, "notes": ["A learned potential took the relaxation's first steps, and DFT finished it. No distortion of lower symmetry was looked for, except any that an order of spins or orbitals brings, so the crystal may be unstable against one.", "The hull is built from a list of measured and predicted phases of these elements, in the same method. Most of those were relaxed by a learned potential and then loosely by DFT, which in a few left the potential's cell as it was.", "In our tests the cohesive energies of 22 transition metals missed by 0.4 eV per atom on average, and a compound carries its elements' errors in proportion.", "The formation energy is relative to bcc Ba, fcc Pd (ferromagnetic in r²SCAN, unlike the real metal; the moments lower that metal by about 10 meV per Pd atom) and F₂ molecules.", "In our tests on compounds of Rh, Ir, Pd, Pt or Au with oxygen or a halogen, the gap in r²SCAN was typically 30 to 50% narrower than HSE06's, which may itself be too wide."], "values": {"formation_energy_eV_per_atom": -2.82, "energy_above_hull_meV_per_atom": 0, "cohesive_energy_eV_per_atom": 4.43, "band_gap_eV": 1.89, "gap_is_direct": true, "least_direct_gap_eV": 1.89, "density_g_per_cm3": 5.11, "volume_Å3_per_atom": 17.32, "magnetic_order": "none", "dimensions_of_bonding": 3, "is_polar": false, "nearest_neighbours_Å": {"Pd–F": 1.98, "Ba–F": 2.67}, "neighbours": {"Ba": "8 F at 2.67 Å [BaF₈ square antiprism]", "Pd": "4 F at 1.98 Å [PdF₄ square]", "F": "1 Pd at 1.98 Å and 2 Ba at 2.67 Å"}, "lowest_mixture_of_other_formulas": [{"formula": "Ba2PdF6", "space_group": "Cmce", "share_of_atoms": 0.75, "formation_energy_eV_per_atom": -3.277, "structure_is_from": "the Materials Project"}, {"formula": "PdF2", "space_group": "Pa-3", "share_of_atoms": 0.25, "formation_energy_eV_per_atom": -1.412, "structure_is_from": "the Materials Project"}], "energy_above_that_mixture_meV_per_atom": -9}, "measured": ["Measured: density 5.16 g/cm³ (KBrF4 type, X-ray).", "Measured: density 5.17 g/cm³ (KBrF4 type, pycnometry)."], "structure": {"cell": {"a": 6.181, "c": 10.881}, "sites": [["Ba", "4a", 0, 0, 0.25], ["Pd", "4d", 0, 0.5, 0], ["F", "16l", 0.1611, 0.6611, 0.128]], "relaxed_in": "r²SCAN", "before_relaxation": {"source": "a calculated one from the Materials Project", "space_group": "I4/mcm", "cell": {"a": 6.203, "c": 10.89}, "sites": [["Ba", "4a", 0, 0, 0.25], ["Pd", "4d", 0, 0.5, 0], ["F", "16l", 0.1607, 0.6607, 0.1279]]}}, "notes_on_the_results": {"notes": ["Through its 8 F, Ba shares edges with 4 Ba, and corners with 8 Pd. Through its 4 F, Pd shares corners with 8 Ba.", "The PdF₂ in the mixture lies 2 meV per atom below its usual form, which is in space group P4_2/mnm (COD 2310524).", "Learned potentials relaxed some other structures of this formula and put them higher, and DFT didn't calculate them. The nearest is in space group Cmc2_1, and is estimated to lie about 70 meV per atom higher.", "The relaxed crystal is itself among the listed phases, one from the Materials Project, and the Materials Project or the COD lists a sample in its space group.", "No moments survive from a start with parallel spins.", "The band gap is direct, at the zone-boundary point k = (0.5, 0.5, 0). Here k is in the reciprocal axes of the conventional cell."]}, "run_times": {"relaxation_and_ground_state": ["r²SCAN single point, 2 runs (12 atoms): 7 s (200 k-points) and 21 s (75 k-points, spin-polarised) on 4 vCPUs.", "r²SCAN relaxation (12 atoms, 75 k-points, 5 steps): 12 s on 4 vCPUs (Intel Xeon).", "r²SCAN single point with band energies, 3 runs (12 atoms, 75 k-points): from 5 s (bands at 19 k-points) to 15 s (bands at 50 k-points) on 4 vCPUs, summing to 31 s.", "Together these used 4.7 vCPU-minutes."]}}